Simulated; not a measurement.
{"formula": "NbRhGa2", "space_group": "P4/mmm", "property": "optical response and colour of a metal", "method": {"name": "r²SCAN", "program": "dft", "known_error": "In our tests on 21 metals, its reflectance near 633 nm missed the measured one by 4 percentage points in the median, but by 19 to 28 in copper, TiN and AuAl₂, and in an earlier test by 38 in VN."}, "notes": ["The spectrum is that of independent particles, without local fields or spin–orbit coupling. The free electrons' damping isn't calculated, but taken as 0.1 eV. The transitions between bands are smeared by 0.1 eV, and their lifetimes, which would smooth peaks and dips, are left out.", "A reflectance is a flat surface's at normal incidence, and the colour is that of its mirror reflection in daylight. They and ε are means over polarisations. The film is free-standing and has that mean ε, and the sunlight is AM1.5G. The sphere is far smaller than the wavelength, and a value for a range is a mean over photon energy. The dip is the lowest clear local minimum from 390 to 750 nm, and its place is only rough.", "The lowest plasmon is taken as the first energy at which ε₁ rises through zero with an ε₂ under 2, or under 5 if that zero is sharp. The strongest peak of energy loss can lie far higher. Over 8 eV ε₁ often grazes zero, so the plasmon can be many eV wide, and another zero could have counted. Its energy hasn't been tested against measurement."], "values": {"unscreened_plasma_energy_of_free_electrons_eV": 5.16, "least_unscreened_plasma_energy_over_polarisations_eV": 5.03, "polarisation_of_plasmon_and_onset": "none, as they are those of the mean ε", "lowest_plasmon_eV": 18.64, "interband_onset_eV": null, "reflectance_percent": {"450 nm": 45, "550 nm": 54, "633 nm": 53, "650 nm": 53}, "permittivity_at_633_nm": {"ε1": -0.53, "ε2": 18}, "dip_in_reflectance": {"wavelength_nm": 460, "reflectance_percent": 45}, "interband_ε2": {"0.5 eV": 31, "0.75 eV": 38, "1 eV": 39, "1.25 eV": 35, "1.5 eV": 25, "2 eV": 18, "3 eV": 16, "5 eV": 8.7}, "plasmonic_quality_−ε1/ε2_at_633_nm": 0.03, "colour_CIELAB": {"L*": 78, "a*": -2, "b*": 6, "C*": 7}, "sunlight_absorbed_by_an_opaque_piece_percent": 41, "daylight_through_a_10_nm_film_percent": 25, "width_of_hyperbolic_range_eV": 0.0, "absorption_of_a_small_sphere_in_water_um2_per_um3": {"400 to 700 nm": 15, "700 to 1350 nm": 5.0}, "mean_interband_ε2_from_800_to_2500_nm": 35}, "structure": {"cell": {"a": 2.964, "c": 6.8}, "sites": [["Nb", "1a", 0, 0, 0], ["Rh", "1b", 0, 0, 0.5], ["Ga", "2h", 0.5, 0.5, 0.2778]], "relaxed_in": "r²SCAN", "starting_structure": "a calculated one from the Alexandria database"}, "ground_state": {"method": "r²SCAN", "program": "dft", "energy_above_hull_meV_per_atom": 72, "magnetic_order": "none"}, "notes_on_the_results": {"notes": ["The free electrons' plasma energy is 5.16 eV (5.2 across c and 5.0 along c). The mean ε₁ first rises through zero at 2.04 eV, but with an ε₂ of 18 that is too damped to count as a plasmon. The lowest zero that is sharp, or has little loss, is the plasmon at 18.64 eV.", "Up to 8 eV, the mean ε₂ of the transitions between bands has a local peak of 40 at 0.9 eV. It is already over 1 at 0.3 eV, the lowest energy that is looked at, so no onset is given. A clear window, in which it stays under 1 just above the plasmon, is looked for only where the plasmon lies under 5 eV.", "At 633 nm, by axis, ε is 0.22 + 18i across c and −2.0 + 19i along c. Depending on the polarisation, it reflects 52% across c and 55% along c, a contrast of 3 points.", "The absorption of a small sphere of it in water has no strong, clear peak between 0.5 and 5 eV, but rises to 50 μm² per μm³ by 5 eV. The sphere's plasmon needs ε₁ near −3.5 and a small ε₂.", "From 4.58 eV to 5.35 eV, ε₁ is negative for one polarisation and positive for another, and that is the widest of several such stretches. But to count as hyperbolic it has to be larger in size than ε₂ in both, and no such range is 0.05 eV wide. Within that stretch it comes nearest at 4.83 eV, where ε is 2.2 + 8.2i across c and −1.9 + 7.0i along c."]}, "run_times": {"this_property": ["r²SCAN single point with independent-particle optics (4 atoms, 968 k-points, 484-point k-mesh for the optics, 58 bands, k·p interpolation between the k-points): 40 s on 4 vCPUs (AMD EPYC)."]}}